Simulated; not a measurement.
{"step": "Ta(NH2)F2* → Ta(HF)(NH)F*", "face": "ε-TaN(10-11)", "about": "Part of a network of reactions for the thermal atomic layer deposition of TaN on itself. The slab was cut from the crystal at rev-vdW-DF2's lattice (a = 5.210, c = 2.913 Å), and is 9.2 Å thick, with its lowest 58% of atoms held and N outermost. In rev-vdW-DF2 it had the lowest surface energy of 12 endings with the film's own formula, of 4 low-index faces that aren't polar, each in its smallest cell. In rev-vdW-DF2's tests of this slab with Cl, CO and an adatom, a finer k-mesh than the energies' moved an energy of adsorption by up to 0.02 eV (0.7%), a wider cell (where the site was the same) by 0.006 eV (0.3%), and more held layers by 0.03 eV (1.1%), where the percentages are of those energies' mean size. Vibrations are taken on a rigid slab, so by the reduced mass the stretch of a bond to one of its N, other than H's, can be a quarter or more too low. The film is taken to be this form of the crystal, though it may grow in another, or be amorphous.", "method": "Plane-wave PAW DFT in our DFT code. rev-vdW-DF2 made the structures and vibrations, from starts that learned potentials proposed, and r²SCAN+rVV10, optB88-vdW and RPBE are single points on those structures. optB88-vdW is close kin to rev-vdW-DF2, so their agreement shows little, and RPBE has no dispersion, so it binds large fragments too weakly. A star marks what is adsorbed. Each fragment is alone in its cell on a clean face, where a film that grows is crowded and rough. Energies are electronic, with no zero-point energy unless they say so. The slab is Ta48N48, with its lowest 56 atoms held, in a cell of 1.12 nm² by 25 Å, with a dipole correction. Its k-mesh is 2×2 shifted for structures and 3×3 shifted for energies, which are extrapolated from a Gaussian smearing of 0.2 eV. Each energy had a search for lower electronic states. rev-vdW-DF2's also tested for a magnet, and the other methods have spin only where it found one. Wavenumbers are with the slab held still, so by the reduced mass the stretch of a bond to one of its atoms is too low, by up to about half where that atom is much the lighter. Reactants and products are each at their lowest found, and apart, from runs that aren't among those timed here. Atoms count as bonded within 1.22 times the sum of their covalent radii plus 0.1 Å, and hollows of different stacking aren't told apart.", "search": "The learned potential PET-MAD began 18 scans and 40 guesses with the bonds half made, and refined the lowest, which it also tried at 24 other places. Another learned potential climbed from 32 copies of the lowest tops. DFT tried 3 of the lowest paths, and a lower one may exist. Moves between sites and conformers are taken to be faster than the step. One calculator jumped between all these structures, which is the likely cause of any warning on its trajectory's energy.", "known_errors": ["Against 15 barriers of small molecules on Ru, Rh, Ir and NiAl, derived from measurements (three are those of functionals that match molecular beams, one of them RPBE), the mean absolute error was 0.41 eV (46% of the mean size) in rev-vdW-DF2, 0.50 (55%) in r²SCAN+rVV10, 0.35 (39%) in optB88-vdW and 0.16 (18%) in RPBE. On average rev-vdW-DF2 put the 7 from the gas 0.56 eV (77%) too low, the 5 splittings on the surface 0.29 eV (31%) too low and the 3 recombinations 0.28 eV (22%) too high. In rev-vdW-DF2, 29 differences between them of over 0.2 eV (0.87 on average) were 58% off, and 86% had the right sign. So rev-vdW-DF2 missed our pass mark (0.2 eV and 25%, with differences under 50% off and 85% right in sign). RPBE met it. Trends between faces are barely tested. No measured case had a halogen, a precursor or a large ligand, or was on Mo or a silicide.", "In all 26 whole reactions that were checked against tabulated enthalpies (of metal halides, carbonyls and RuO₄), all four methods put the way from the gaseous precursor to the film too far uphill, by a mean 1.6 to 1.9 eV a molecule (47% to 57% of the mean size). Their spread doesn't show this error, and how it's shared among the steps is unknown.", "A random 162 steps were searched again on PET-MAD alone, about three times as hard and from another seed. In rev-vdW-DF2 its top was over 0.1 eV lower (about 14% of a typical barrier) in 24, and that much higher in 11. Only 10 of the lower ones were converged saddles that lead to the products, and those were at most 0.5 eV lower.", "As a test of the program alone, VASP made r²SCAN+rVV10 single points on the same structures for 1099 steps of smaller fragments without spin. Its barriers differed from our DFT code's by a mean 0.004 eV (0.6% of their mean size), and by at most 0.03."], "outcome": "The top is a saddle that was converged on DFT's forces, with a negative curvature along its mode. DFT relaxations from its two sides gave the structures before and after it. Those could stop at 0.05 eV/Å, so either may be a shelf and no true minimum.", "top_above_the_reactants_eV": {"rev-vdW-DF2": 2.1, "r²SCAN+rVV10": 2.31, "optB88-vdW": 2.14, "RPBE": 2.01, "range": "0.30 eV, 14% of their mean size (0.21 eV without RPBE)"}, "reaction_energy_eV": {"rev-vdW-DF2": 1.6, "r²SCAN+rVV10": 1.78, "optB88-vdW": 1.66, "RPBE": 1.6, "range": "0.18 eV, 11% of their mean size (0.18 eV without RPBE)", "signs": "agree"}, "rates": {"about": "By transition-state theory, at kT/h over the highest in free energy of the top and the two sides, with no tunnelling, diffusion or count of equivalent paths. Where two fragments meet, a constant is per site, and is to be multiplied by both coverages. The adsorbate's atoms vibrate harmonically on a rigid slab, with imaginary modes and those under 50 cm⁻¹ raised to that, which understates the entropy of what is loosely bound.", "°C": [200, 300, 400], "forward": {"rev-vdW-DF2_zero_point_change_to_the_top_eV": -0.15, "rev-vdW-DF2_prefactor_over_the_top_at_300_°C_per_s": "2.9e+13", "log10_rate_constant_per_s": {"rev-vdW-DF2": [-7.4, -3.7, -1.1], "r²SCAN+rVV10": [-9.7, -5.6, -2.7], "optB88-vdW": [-7.8, -4.0, -1.4], "RPBE": [-6.4, -2.9, -0.4], "range": [3.3, 2.7, 2.3], "range_without_RPBE": [2.3, 1.9, 1.6]}}, "backward": {"rev-vdW-DF2_zero_point_change_to_the_top_eV": 0.0, "rev-vdW-DF2_prefactor_over_the_top_at_300_°C_per_s": "5.6e+12", "log10_rate_constant_per_s": {"rev-vdW-DF2": [7.4, 8.3, 9.0], "r²SCAN+rVV10": [7.0, 8.0, 8.7], "optB88-vdW": [7.6, 8.5, 9.2], "RPBE": [8.3, 9.1, 9.6], "range": [1.3, 1.1, 0.9], "range_without_RPBE": [0.6, 0.5, 0.5]}}}, "in_rev-vdW-DF2": {"apart": {"Ta(NH2)F2*": "Ta to 2 N and 4 Ta; F to 1 Ta; N to 1 Ta", "Ta(HF)(NH)F*": "Ta to 2 N and 4 Ta; N to 2 Ta"}, "along_the_path": {"before": {"eV_against_the_top_on_the_structures_mesh": -2.08, "parting_N4–H5_Å": 1.03, "forming_F3–H5_Å": 2.39, "bonded": "Ta to 2 N and 4 Ta; F to 1 Ta; N to 1 Ta"}, "top": {"eV_against_the_top_on_the_structures_mesh": 0.0, "parting_N4–H5_Å": 1.48, "forming_F3–H5_Å": 1.07, "bonded": "Ta to 2 N and 4 Ta; N to 1 Ta"}, "after": {"eV_against_the_top_on_the_structures_mesh": -0.49, "parting_N4–H5_Å": 3.54, "forming_F3–H5_Å": 1.02, "bonded": "Ta to 2 N and 4 Ta; N to 2 Ta"}}, "at_the_top": {"bonds_to_the_slab_Å": {"Ta1–N(s)": [2.02, 2.18], "Ta1–Ta(s)": [2.72, 3.29, 3.34, 3.45], "N4–Ta(s)": [2.07]}, "own_bonds_Å": {"Ta1–F2": 1.88, "Ta1–F3": 2.33, "Ta1–N4": 2.11, "Ta1–H5": 2.25, "F3–H5": 1.07, "N4–H6": 1.02}, "bader_charge_e": 0.22, "bader_charges_e": {"Ta1": 2.08, "F2": -0.67, "F3": -0.74, "N4": -1.45, "H5": 0.61, "H6": 0.38}, "work_function_eV": {"clean": 4.28, "with_it": 4.39}, "d_band_centre_of_the_bonded_atoms_when_clean_eV": 0.95, "largest_move_of_a_slab_atom_Å": 0.21, "wavenumbers_cm-1": "405i 61 76 77 108 135 157 193 270 449 527 592 629 731 864 1091 1814 3419", "structure_Å": "Ta1 0.00 0.00 1.11; F2 -1.23 0.26 2.52; F3 1.34 1.39 2.41; N4 1.99 -0.68 1.31; H5 1.95 0.57 2.08; H6 2.29 -1.40 1.97; Ta(s) -1.25 -0.08 -1.30; Ta(s) 0.68 2.54 -0.87; Ta(s) 0.70 -2.74 -0.87; N(s) 0.81 0.50 -0.85; Ta(s) 2.95 -0.14 -0.45; N(s) -0.76 -1.63 0.18"}}, "run_times": ["a search for a fragment's poses with the learned potential PET-MAD (102 atoms): 488 s on 16 vCPUs (AMD EPYC).", "a search for a step's saddles with the learned potential PET-MAD (102 atoms): 1,232 s on 16 vCPUs (Intel Xeon).", "rev-vdW-DF2 search for a saddle and its ends in our DFT code, with the learned potential PET-MAD choosing the steps, 2 runs (102 atoms): 3,128 to 12,661 s each on 16 vCPUs (Intel Xeon).", "rev-vdW-DF2 relaxation of a slab in our DFT code (96 atoms): 72 s on 16 vCPUs (AMD EPYC).", "rev-vdW-DF2 single point on a slab in our DFT code, with a search for lower electronic states, 3 runs (96 to 102 atoms): 51 to 1,028 s each on 16 vCPUs (AMD EPYC, Intel Xeon).", "r²SCAN+rVV10 single point on a slab in our DFT code, with a search for lower electronic states, 2 runs (96 to 102 atoms): 276 to 514 s each on 16 vCPUs (AMD EPYC, Intel Xeon).", "optB88-vdW single point on a slab in our DFT code, with a search for lower electronic states, 2 runs (96 to 102 atoms): 78 to 119 s each on 16 vCPUs (AMD EPYC).", "RPBE single point on a slab in our DFT code, with a search for lower electronic states, 2 runs (96 to 102 atoms): 153 to 235 s each on 16 vCPUs (Intel Xeon).", "searches for saddles and their ends with a learned potential, and not DFT (102 atoms): 44 s on one shared H100.", "rev-vdW-DF2 force constants of an adsorbate by finite differences in our DFT code (102 atoms): 928 s on 16 vCPUs (AMD EPYC)."]}